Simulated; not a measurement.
{"formula": "HgCdO2", "space_group": "C2/m", "property": "core-level shift in X-ray photoemission", "of": {"line": "Hg 4f", "reference": "mercury, in space group 166"}, "method": {"name": "r²SCAN without spin–orbit coupling, with a core electron taken out of one atom in a supercell of 60 atoms, and the valence electrons relaxed (ΔSCF). Our own script subtracts the reference crystal's result", "program": "VASP 6.6.1, with our DFT code and pydefect 0.10.1 for a charged supercell's images", "known_error": "In our tests on 16 lines of oxides with a gap, 11 shifts were 0.4 to 1.5 eV above the measured ones, by 1.1 on average, and the others, which were Ti's and those of the narrow-gap Bi₂O₂Se, were up to 0.8 below them."}, "notes": ["The hole leaves the supercell charged. The screening part includes a correction of +0.41 eV for its periodic images, with the electrons' permittivity of 4.6 to 6.3 that our DFT code gives in r²SCAN.", "Counted from the valence band's top, as the known error's measurements of such crystals are too, a shift tells as much of that top as of the atom's charge. Counted from the Fermi level, as most spectra are, the line would lie higher by up to that top's real distance from the conduction band. The top is r²SCAN's, whose error differs between kinds of state, so a small shift between two crystals with unlike tops may be the functional's.", "A positive shift is a higher binding energy than the reference's. The initial-state part is from the level's depth in the ground state, and the screening part is positive where the hole is screened less well than in the reference. Satellites, vibrations and surfaces are left out.", "The level's depth is from the crystal's own cell, and the screening part from two runs of the supercell with the same settings, with the hole and without. There the hole's atom is a species of its own, and the others may have softer PAW files.", "The reference was calculated at its measured structure.", "The remaining notes are on the crystal's structure and ground state.", "The gap of an oxide of Zn, Cd, In or tetravalent Sn in r²SCAN is often half the real one."], "values": {"binding_energy_from_the_valence_band_top_eV": 100.09, "binding_energy_shift_eV": 0.19, "initial_state_part_eV": -0.71, "screening_part_eV": 0.9, "counted_from": "the valence band's top", "reference_counted_from": "the Fermi level"}, "structure": {"cell": {"a": 6.036, "b": 3.473, "c": 6.241, "beta": 99.71}, "sites": [["Hg", "2a", 0, 0, 0], ["Cd", "2d", 0, 0.5, 0.5], ["O", "4i", 0.1336, 0, 0.3123]], "relaxed_in": "r²SCAN", "starting_structure": "a calculated one from the Materials Project"}, "ground_state": {"method": "r²SCAN", "program": "our DFT code", "energy_above_hull_meV_per_atom": 0, "magnetic_order": "none"}, "run_times": {"this_property": ["Our DFT code, r²SCAN DFPT permittivity and Born charges with their ground state (4 atoms, 500 k-points, 500-point k-mesh for the density and further k-points of its own for the field's response): 35 s on 16 vCPUs (AMD EPYC).", "pydefect, image-charge correction: 2 s on 4 vCPUs (AMD EPYC).", "Its runs, timed or not, include those on its reference."]}}